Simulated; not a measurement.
{"formula": "MgMo2O7", "space_group": "P2_1/c", "property": "orbital make-up of the electronic states", "method": {"name": "r²SCAN, with Löwdin's projections of the states", "program": "our DFT code", "known_error": "In our tests on 61 crystals, our DFT code and VASP agreed within 0.05 eV on a centre and 1 point on a share nine times in ten, but another choice of orbitals often changes a share by 10 to 60% of itself, and typically moves a centre by 0.1 eV, or by 0.3 for an early metal's d and 0.7 for a metal's p."}, "notes": ["Our DFT code projects the states on free atoms' orbitals, made orthogonal by Löwdin's method, and our own script averages over energy, so counts and shares are approximate.", "A shell's centre is the mean energy of the middle 80% of its filled states, over all its element's atoms, and its marks are the means around their 10% and 90% points. Its count includes its share of the bonds, so a formally empty shell has one too.", "What a shell has below the lowest energy that is counted, as in the 2s bands of N, O and F, is left out, so its count can be short.", "Energies are from the valence-band top, and states are counted down to −12 eV. A shell may have gaps between its marks, so its centre is a mean and needn't be a level. Weight in a distant band can pull a mark far out, and the centre too.", "The shares of the highest filled and the lowest empty state are means over any states that are degenerate with them. Those within 0.3 eV can differ, since a flatter band nearby can outweigh that state.", "The rest of the states lies in shells that aren't named, such as most elements' outer s, or in no orbital, as between the atoms. Most metals' empty p shells aren't projected on, so their neighbours' counts and shares take in part of that weight.", "The remaining notes are on the crystal's structure and ground state.", "In a wide-gap oxide of Ti, V, Nb, Ta, Mo or W, the gap in r²SCAN is typically 0 to 15% below the measured edge of absorption, by our tests."], "values": {"filled_shells": {"Mo 4d": {"electrons_per_atom": 3.4, "centre_eV": -3.47, "lower_mark_eV": -4.8, "upper_mark_eV": -2.3}, "O 2p": {"electrons_per_atom": 4.8, "centre_eV": -1.85, "lower_mark_eV": -4.1, "upper_mark_eV": -0.3}}, "shares_within_0.3_eV_of_the_valence_band_top_percent": {"O 2p": 98, "Mo 4d": 1, "the rest": 1}, "shares_within_0.3_eV_of_the_conduction_band_bottom_percent": {"Mo 4d": 58, "O 2p": 35, "the rest": 6}, "shares_of_the_highest_filled_state_percent": {"O 2p": 98, "Mo 4d": 1, "the rest": 1}, "shares_of_the_lowest_empty_state_percent": {"Mo 4d": 58, "O 2p": 34, "the rest": 8}}, "structure": {"cell": {"a": 8.139, "b": 5.707, "c": 15.036, "beta": 114.98}, "sites": [["Mg", "4e", 0.0145, 0.1273, 0.4101], ["Mo", "4e", 0.2468, 0.6262, 0.3633], ["Mo", "4e", 0.2915, 0.134, 0.1276], ["O", "4e", 0.1103, 0.6134, 0.2388], ["O", "4e", 0.1391, 0.1342, 0.565], ["O", "4e", 0.1769, 0.6303, 0.5966], ["O", "4e", 0.1945, 0.1085, 0.9217], ["O", "4e", 0.1975, 0.619, 0.9089], ["O", "4e", 0.3533, 0.1753, 0.2495], ["O", "4e", 0.4928, 0.6274, 0.3908]], "relaxed_in": "r²SCAN", "starting_structure": "a measured one from the Crystallography Open Database"}, "ground_state": {"method": "r²SCAN", "program": "our DFT code", "energy_above_hull_meV_per_atom": 6, "magnetic_order": "none"}, "run_times": {"this_property": ["Our DFT code, r²SCAN single point with density of states (40 atoms, 45 k-points, 280-point k-mesh for the density of states): 93 s on 16 vCPUs (AMD EPYC)."]}}